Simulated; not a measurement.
{"formula": "Lu2SiO5", "space_group": "P2_1/c", "property": "refractive index and optical absorption", "method": {"name": "r²SCAN by independent particles, moved to HSE06's gap, without excitons, local fields, phonons or spin–orbit coupling", "program": "dft", "known_error": "In our tests on 54 crystals with direct gaps over 1.2 eV, it missed the refractive index measured below the gap by 3% on average, while Abbe numbers were about a quarter too high, and absorption near the edge was often only half the measured."}, "notes": ["r²SCAN puts lutetium's filled 4f level too high, so it may form the valence top here or mix into it, where a real crystal's doesn't.", "The onsets share the error of HSE06's gap. In our tests on 19 crystals other than halides to which it gave over 6 eV, HSE06 missed the measured gap, mostly an edge of absorption, by 0.65 eV on average, and was usually too narrow.", "The remaining notes are on the crystal's structure and ground state.", "A real form can lie above another if it is made at high pressure or temperature. DFT can also misrank two forms, as r²SCAN puts rutile above anatase, and hcp Co above bcc.", "The gap in r²SCAN is typically 20 to 30% too narrow, by our tests."], "caution": "Some of these results are doubtful; see the notes after them.", "structure": {"cell": {"a": 9.045, "b": 6.634, "c": 6.611, "beta": 101.49}, "sites": [["Lu", "4e", 0.033, 0.1185, 0.2296], ["Lu", "4e", 0.3555, 0.1411, 0.0073], ["Si", "4e", 0.2978, 0.5967, -0.0004], ["O", "4e", 0.108, 0.1217, 0.9248], ["O", "4e", 0.1151, 0.6456, 0.9763], ["O", "4e", 0.2885, 0.0598, 0.3018], ["O", "4e", 0.3561, 0.0633, 0.6835], ["O", "4e", 0.3994, 0.7039, 0.5028]], "relaxed_in": "r²SCAN", "starting_structure": "a measured one from the Crystallography Open Database"}, "values": {"refractive_index_at_long_wavelengths": 1.84, "electronic_permittivity": 3.4, "refractive_index_at_589_nm": 1.86, "refractive_index_at_589_nm_by_polarisation": {"at 36° from a": 1.85, "along b": 1.87, "at 47° from c": 1.87}, "birefringence_at_long_wavelengths": 0.021, "birefringence_at_589_nm": 0.022, "abbe_number": 61, "onset_of_direct_absorption_at_1_per_μm_eV": 6.69, "onset_above_band_gap_eV": 0.35, "onset_of_direct_absorption_at_10_per_μm_eV": 7.52, "direct_absorption_at_589_nm_per_μm": 0, "efficiency_of_an_ideal_solar_cell_0.5_μm_thick_by_direct_absorption_percent": 0.0}, "measured": ["Measured on Lu2SiO5 (C2/c): refractive index 1.82 (mean index).", "Measured on Lu2SiO5 (C2/c): refractive index 1.82.", "Measured on Lu2SiO5 (C2/c): refractive index 1.82 (298 K, Ce-activated)."], "ground_state": {"method": "r²SCAN", "program": "dft", "energy_above_hull_meV_per_atom": 18, "magnetic_order": "none"}, "notes_on_the_results": {"notes": ["Every transition is moved up by 1.16 eV, which makes the least direct gap 6.66 eV, as in HSE06. The band gap in HSE06 is 6.35 eV, and without phonons nothing is absorbed between the two.", "The transition across r²SCAN's least direct gap, at Γ, is allowed: its Kane energy 2|p|²/m is 2.19 eV, as a mean over polarisations. That is summed over the 2 transitions within about 0.03 eV of the lowest. Another strong transition lies only 0.06 eV higher, and isn't counted.", "Some polarisation reaches 1 per μm at 6.66 eV, and at 6.88 eV all of them do, a spread of 0.22 eV. The first polarisation lies at 36° from c and the last along b, 90° apart.", "Up to 14 eV, the mean ε₂, smoothed, has a peak of 4.8 at 10.5 eV.", "Spin–orbit coupling, which is left out, narrows the band gap by 0.06 eV, and may move the onsets by as much.", "The remaining notes are on the crystal's structure and ground state.", "The crystal lies 18 meV per atom above another structure of this formula, a measured one (COD 2300211) in space group C2/c."]}, "run_times": {"this_property": ["HSE06 single point with band energies (32 atoms, 18 k-points, bands at 2 k-points): 1.9 min on 16 vCPUs (AMD EPYC).", "r²SCAN single point with independent-particle optics, 2 runs (32 atoms, 48 k-points): 19 s (1 k-point for the optics, 102 empty bands) and 7.7 min (133 empty bands) on 16 vCPUs (AMD EPYC).", "Together these used 2.6 vCPU-hours."]}}